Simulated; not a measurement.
{"formula": "La2IrIn", "space_group": "P4/mmm", "property": "Bader charges", "method": {"name": "r²SCAN, with Bader's analysis of the density", "program": "our DFT code", "known_error": "In our tests on over 100 crystals, our DFT code's and VASP's mean charges of an element differed by 0.01 e in the median, and by about 0.3 e at most, in perchlorates, where our DFT code's match a calculation with all the electrons."}, "notes": ["A Bader charge is not an oxidation state: in a salt it's usually smaller, and in an alloy it also counts how the atoms share the space.", "Our own script averages the atoms' charges, and gives any maximum of the density on a bond between two like atoms of a non-metal or metalloid to those atoms.", "Electrons between the atoms, as in an electride, count as an atom's unless the density has a maximum there.", "The values leave out spin–orbit coupling."], "values": {"mean_charges_e": {"La": 1.33, "Ir": -1.71, "In": -0.95}, "mean_basin_volumes_Å3": {"La": 22.8, "Ir": 27.8, "In": 35.4}}, "structure": {"cell": {"a": 3.593, "c": 8.427}, "sites": [["La", "2g", 0, 0, 0.2056], ["Ir", "1c", 0.5, 0.5, 0], ["In", "1d", 0.5, 0.5, 0.5]], "relaxed_in": "r²SCAN", "starting_structure": "a calculated one from the Alexandria database"}, "ground_state": {"method": "r²SCAN", "program": "our DFT code", "energy_above_hull_meV_per_atom": 107, "magnetic_order": "none"}, "notes_on_the_results": {"notes": ["The remaining notes are on the crystal's structure and ground state.", "Another structure of this formula, one from Alexandria in space group Cmcm, lies 103 meV per atom below the crystal."]}, "run_times": {"this_property": ["Our DFT code, r²SCAN single point with Bader charges (4 atoms, 1,960 k-points): 30 s on 4 vCPUs (Intel Xeon)."]}}